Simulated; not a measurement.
{"formula": "BaZr(BO3)2", "space_group": "R-3", "property": "core-level shift in X-ray photoemission", "of": {"line": "O 1s", "reference": "IrO₂, in space group 136"}, "method": {"name": "r²SCAN without spin–orbit coupling, with a core electron taken out of one atom in a supercell of 80 atoms, and the valence electrons relaxed (ΔSCF). Our own script subtracts the reference crystal's result", "program": "VASP 6.6.1, with our DFT code and pydefect 0.10.1 for a charged supercell's images", "known_error": "In our tests on 16 lines of oxides with a gap, 11 shifts were 0.4 to 1.5 eV above the measured ones, by 1.1 on average, and the others, which were Ti's and those of the narrow-gap Bi₂O₂Se, were up to 0.8 below them."}, "notes": ["The hole leaves the supercell charged. The screening part includes a correction of +0.61 eV for its periodic images, with the electrons' permittivity of 2.9 to 3.4 that our DFT code gives in r²SCAN.", "Counted from the valence band's top, as the known error's measurements of such crystals are too, a shift tells as much of that top as of the atom's charge. Counted from the Fermi level, as most spectra are, the line would lie higher by up to that top's real distance from the conduction band. The top is r²SCAN's, whose error differs between kinds of state, so a small shift between two crystals with unlike tops may be the functional's.", "A positive shift is a higher binding energy than the reference's. The initial-state part is from the level's depth in the ground state, and the screening part is positive where the hole is screened less well than in the reference. Satellites, vibrations and surfaces are left out.", "The level's depth is from the crystal's own cell, and the screening part from two runs of the supercell with the same settings, with the hole and without. There the hole's atom is a species of its own, and the others may have softer PAW files.", "The reference was calculated at its measured structure.", "The remaining notes are on the crystal's structure and ground state.", "The gap in r²SCAN is typically 20 to 30% too narrow, by our tests."], "values": {"binding_energy_from_the_valence_band_top_eV": 528.86, "binding_energy_shift_eV": -1.14, "initial_state_part_eV": -3.51, "screening_part_eV": 2.37, "counted_from": "the valence band's top", "reference_counted_from": "the Fermi level"}, "structure": {"cell": {"a": 5.182, "c": 16.957}, "sites": [["Ba", "3a", 0, 0, 0], ["Zr", "3b", 0, 0, 0.5], ["B", "6c", 0, 0, 0.2384], ["O", "18f", 0.0345, 0.4619, 0.9066]], "relaxed_in": "r²SCAN", "starting_structure": "a calculated one from the Alexandria database"}, "ground_state": {"method": "r²SCAN", "program": "our DFT code", "energy_above_hull_meV_per_atom": 0, "magnetic_order": "none"}, "run_times": {"this_property": ["Our DFT code, r²SCAN DFPT permittivity and Born charges with their ground state (10 atoms, 81 k-points, further k-points of its own for the field's response): 8 s on 16 vCPUs (Intel Xeon).", "pydefect, image-charge correction: 2 s on 4 vCPUs (AMD EPYC).", "Its runs, timed or not, include those on its reference."]}}